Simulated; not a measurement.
{"formula": "NaTlIn2Cl4", "space_group": "P2/m", "property": "relaxed structure and formation energy", "method": {"name": "r²SCAN+rVV10", "program": "our DFT code"}, "notes": ["A learned potential took the relaxation's first steps, and DFT finished it. No distortion of lower symmetry was looked for, except any that an order of spins or orbitals brings, so the crystal may be unstable against one.", "The values with spin–orbit coupling rest on a further run, with no atom moved. All the others leave it out. In our tests on six compounds, our DFT code and VASP differed by 0.01 eV per atom on average in the coupling's effect on the formation energy.", "The hull is built from a list of measured and predicted phases of these elements, in the same method. Most of those were relaxed by a learned potential and then loosely by DFT, which in a few left the potential's cell as it was.", "Without spin–orbit coupling, which lowers free atoms of Tl, Pb, Bi and Po, the cohesive energy is too high.", "A label such as In1 counts that element's sites, in the structure's order.", "The formation energy is relative to bcc Na, hcp Tl, fcc In and Cl₂ molecules.", "Our list of phases has no other structure of this formula, so none was compared.", "Without spin–orbit coupling, the gap in r²SCAN+rVV10 of a halide of Tl or Pb is typically about 10% too narrow."], "structure": {"cell": {"a": 7.571, "b": 4.251, "c": 7.673, "beta": 108.17}, "sites": [["Na", "1a", 0, 0, 0], ["Tl", "1e", 0.5, 0.5, 0], ["In", "1f", 0, 0.5, 0.5], ["In", "1g", 0.5, 0, 0.5], ["Cl", "2m", 0.2307, 0, 0.7651], ["Cl", "2n", 0.2231, 0.5, 0.2251]], "relaxed_in": "r²SCAN+rVV10", "before_relaxation": {"source": "a calculated one from the Alexandria database", "space_group": "P2/m", "cell": {"a": 7.717, "b": 4.425, "c": 7.752, "beta": 109.06}, "sites": [["Na", "1a", 0, 0, 0], ["Tl", "1e", 0.5, 0.5, 0], ["In", "1f", 0, 0.5, 0.5], ["In", "1g", 0.5, 0, 0.5], ["Cl", "2m", 0.232, 0, 0.7635], ["Cl", "2n", 0.2282, 0.5, 0.2302]]}}, "values": {"formation_energy_eV_per_atom": -1.262, "energy_above_hull_meV_per_atom": 93, "cohesive_energy_eV_per_atom": 3.02, "band_gap_eV": 1.43, "gap_is_direct": false, "least_direct_gap_eV": 1.49, "density_g_per_cm3": 4.24, "volume_Å3_per_atom": 29.33, "magnetic_order": "none", "formation_energy_with_spin_orbit_eV_per_atom": -1.237, "band_gap_with_spin_orbit_eV": 1.36, "least_direct_gap_with_spin_orbit_eV": 1.42, "dimensions_of_bonding": 3, "is_polar": false, "nearest_neighbours_Å": {"Na–Cl": 2.87, "In–Cl": 3.08, "Tl–Cl": 3.1}, "neighbours": {"Na": "6 Cl (2 at 2.87 and 4 at 2.92 Å) [NaCl₆ octahedron, angles 87 to 93°]", "Tl": "6 Cl at 3.10 Å [TlCl₆ octahedron, angles 84 to 96°]", "In1": "6 Cl (4 at 3.08 and 2 at 3.09 Å) [InCl₆ octahedron, angles 82 to 98°]", "In2": "6 Cl (4 at 3.26 and 2 at 3.30 Å) [InCl₆ octahedron, angles 82 to 98°]", "Cl1": "1 Na at 2.87 Å, 3 In (2 at 3.08 and 1 at 3.30 Å) and 2 Tl at 3.10 Å", "Cl2": "2 Na at 2.92 Å, 3 In (1 at 3.09 and 2 at 3.26 Å) and 1 Tl at 3.10 Å"}, "lowest_mixture_of_other_formulas": [{"formula": "Tl3InCl6", "space_group": "P4_2/m", "share_of_atoms": 0.417, "formation_energy_eV_per_atom": -1.358, "structure_is_by_analogy": true}, {"formula": "NaCl", "space_group": "Fm-3m", "share_of_atoms": 0.25, "formation_energy_eV_per_atom": -2.147, "structure_is_from": "the Materials Project"}, {"formula": "In7Cl9", "space_group": "Pa-3", "share_of_atoms": 0.222, "formation_energy_eV_per_atom": -1.137, "structure_is_from": "the Materials Project"}, {"formula": "In", "share_of_atoms": 0.111}], "energy_above_that_mixture_meV_per_atom": 93}, "notes_on_the_results": {"notes": ["Through its 6 Cl, Na shares edges with 2 Na, 4 Tl and 6 In, and corners with 6 In. Through its 6 Cl, Tl shares edges with 4 Na, 2 Tl and 6 In, and corners with 6 In. Through its 6 Cl, In1 shares edges with 4 Na, 2 Tl and 6 In, and corners with 6 Tl. Through its 6 Cl, In2 shares edges with 2 Na, 4 Tl and 6 In, and corners with 6 Na.", "No moments survive from a start with parallel spins.", "The band gap is indirect, from Γ to the zone-boundary point k = (0.5, 0.5, −0.5). The least direct gap lies at the zone-boundary point k = (0.5, 0.5, −0.5). Here k is in the reciprocal axes of the conventional cell."], "on_the_method": {"known_error": "On compounds with a large volume per atom in our tests, it missed measured formation enthalpies by 0.06 eV per atom and volumes by 1.7% on average. Its competing phases and elements may have used any of our builds. Put on one zero, their energies agreed within 0.13 meV per atom in nine of ten, but about one magnetic run in fifty ended in another state."}}, "run_times": {"relaxation_and_ground_state": ["The learned potential PET-MAD, first guess at the structure, which DFT may not use (8 atoms): 17 s on 4 vCPUs (Intel Xeon).", "Our DFT code, r²SCAN+rVV10 single point, 2 runs (8 atoms): 8 s (32 k-points) and 17 s (36 k-points, spin-polarised) on 4 vCPUs (Intel Xeon).", "Our DFT code, r²SCAN+rVV10 relaxation (8 atoms, 36 k-points, 6 steps): 19 s on 4 vCPUs (Intel Xeon).", "Our DFT code, r²SCAN+rVV10 relaxation (8 atoms, 168 k-points, 5 steps): 24 s on 16 vCPUs (Intel Xeon).", "Our DFT code, r²SCAN+rVV10 single point with band energies (8 atoms, 48 k-points, bands at 109 k-points): 11 s on 16 vCPUs (Intel Xeon).", "Our DFT code, r²SCAN+rVV10 single point with band energies, 2 runs (8 atoms, 48 k-points): 11 s (bands at 21 k-points) and 12 s (bands at 19 k-points) on 4 vCPUs (Intel Xeon).", "Our DFT code, r²SCAN+rVV10+SOC single point with band energies (8 atoms, 32 k-points, bands at 11 k-points): 7 s on 16 vCPUs (Intel Xeon).", "Together these used 17 vCPU-minutes."]}}